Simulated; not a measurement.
{"formula": "LaCoBN", "space_group": "P4/nmm", "property": "relaxed structure and formation energy", "method": {"name": "r²SCAN", "program": "dft", "known_error": "On compounds other than oxides and halides in our tests, it missed measured formation enthalpies by 0.06 eV per atom and volumes by 1.6% on average. Its competing phases and elements may have used any of our builds. Put on one zero, their energies agreed within 0.13 meV per atom in nine of ten, but about one magnetic run in fifty ended in another state."}, "notes": ["A learned potential took the relaxation's first steps, and DFT finished it. No distortion of lower symmetry was looked for, except any that an order of spins or orbitals brings, so the crystal may be unstable against one.", "The hull is built from a list of measured and predicted phases of these elements, in the same method. Most of those were relaxed by a learned potential and then loosely by DFT, which in a few left the potential's cell as it was.", "In our tests the cohesive energies of 22 transition metals missed by 0.4 eV per atom on average, and a compound carries its elements' errors in proportion.", "The states at the Fermi level are averaged over about 0.1 eV.", "Our list of phases has no other structure of this formula, so none was compared.", "r²SCAN puts the magnetic metals Cr, Fe and Co too low in energy beside many of their compounds, so this crystal's energy above the hull may be too high."], "structure": {"origin_choice": 2, "cell": {"a": 3.722, "c": 7.367}, "sites": [["La", "2c", 0.25, 0.25, 0.3173], ["Co", "2a", 0.75, 0.25, 0], ["B", "2c", 0.25, 0.25, 0.8673], ["N", "2c", 0.25, 0.25, 0.6654]], "relaxed_in": "r²SCAN", "before_relaxation": {"source": "a calculated one, made by putting other elements into a structure from the Materials Project or the Crystallography Open Database and relaxing it with the learned potential PET-OMat", "space_group": "P4/nmm", "origin_choice": 2, "cell": {"a": 3.723, "c": 7.44}, "sites": [["La", "2c", 0.25, 0.25, 0.3196], ["Co", "2a", 0.75, 0.25, 0], ["B", "2c", 0.25, 0.25, 0.8649], ["N", "2c", 0.25, 0.25, 0.6646]]}}, "values": {"formation_energy_eV_per_atom": -0.968, "energy_above_hull_meV_per_atom": 21, "cohesive_energy_eV_per_atom": 5.88, "band_gap_eV": 0.0, "states_at_fermi_level_per_eV_per_atom": 0.19, "unenhanced_sommerfeld_coefficient_mJ_per_K2_per_mol_of_atoms": 0.45, "density_g_per_cm3": 7.24, "volume_Å3_per_atom": 12.76, "magnetic_order": "none", "dimensions_of_bonding": 3, "is_polar": false, "nearest_neighbours_Å": {"B–N": 1.49, "Co–B": 2.1, "La–N": 2.56}, "neighbours": {"La": "5 N (1 at 2.56 and 4 at 2.64 Å), 5 B (4 at 2.96 and 1 at 3.32 Å), 4 Co at 2.99 Å and 8 La (4 at 3.72 and 4 at 3.76 Å)", "Co": "4 B at 2.10 Å, 4 Co at 2.63 Å and 4 La at 2.99 Å [CoB₄ tetrahedron, angles 102 to 125°]", "B": "1 N at 1.49 Å and 4 Co at 2.10 Å", "N": "1 B at 1.49 Å and 5 La (1 at 2.56 and 4 at 2.64 Å)"}, "lowest_mixture_of_other_formulas": [{"formula": "La3B2N4", "space_group": "Immm", "share_of_atoms": 0.562, "formation_energy_eV_per_atom": -1.514, "structure_is_from": "the Materials Project"}, {"formula": "LaCo2B2", "space_group": "I4/mmm", "share_of_atoms": 0.312, "formation_energy_eV_per_atom": -0.437, "structure_is_from": "the Materials Project"}, {"formula": "Co", "share_of_atoms": 0.125}], "energy_above_that_mixture_meV_per_atom": 21}, "notes_on_the_results": {"notes": ["Through its 5 N, La shares edges with 8 La, and corners with 4 La (La–N–La 174°). That count leaves out Co and B.", "The formation energy is relative to double hcp La, ferromagnetic fcc Co (lower in r²SCAN than its usual form), α-rhombohedral B and N₂ molecules.", "The relaxed crystal is itself among the listed phases, one from OQMD.", "No lower state came from starting with parallel or opposed spins.", "It has no gap, as the valence and conduction bands overlap, by at least 0.67 eV."]}, "run_times": {"relaxation_and_ground_state": ["r²SCAN single point, 11 runs: from 7 s (8 atoms, 294 k-points, light settings) to 21 s (16 atoms, 196 k-points, spin-polarised, light settings) on 4 vCPUs (AMD EPYC), summing to 2.2 min.", "r²SCAN single point, 2 runs (16 atoms, spin-polarised, light settings): 7 s (150 k-points) and 12 s (192 k-points) on 16 vCPUs (AMD EPYC).", "r²SCAN relaxation (8 atoms, 384 k-points, 6 steps): 18 s on 4 vCPUs (AMD EPYC).", "r²SCAN single point with band energies, 3 runs (8 atoms, 432 k-points): from 11 s (bands at 34 k-points) to 14 s (bands at 205 k-points) on 4 vCPUs (AMD EPYC), summing to 37 s.", "r²SCAN single point with band energies (8 atoms, 432 k-points, bands at 625 k-points): 10 s on 16 vCPUs (AMD EPYC).", "Together these used 20 vCPU-minutes."]}}